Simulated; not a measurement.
{"formula": "RbK(BF4)2", "space_group": "R-3m", "property": "relaxed structure and formation energy", "method": {"name": "r²SCAN", "program": "dft", "known_error": "On oxides and halides in our tests, it missed measured formation enthalpies by 0.07 eV per atom and volumes by 1% on average. Its competing phases and elements may have used any of our builds. Put on one zero, their energies agreed within 0.13 meV per atom in nine of ten, but about one magnetic run in fifty ended in another state."}, "notes": ["The hull is built from a list of measured and predicted phases of these elements, in the same method. Most of those were relaxed by a learned potential and then loosely by DFT, which in a few left the potential's cell as it was.", "A label such as F1 counts that element's sites, in the structure's order.", "The formation energy is relative to bcc Rb, bcc K, α-rhombohedral B and F₂ molecules.", "Our list of phases has no other structure of this formula, so none was compared.", "The gap of a halide in r²SCAN is typically 25 to 35% too narrow, by our tests."], "structure": {"cell": {"a": 5.346, "c": 21.01}, "sites": [["Rb", "3a", 0, 0, 0], ["K", "3b", 0, 0, 0.5], ["B", "6c", 0, 0, 0.2391], ["F", "6c", 0, 0, 0.1724], ["F", "18h", 0.1425, 0.8575, 0.2617]], "relaxed_in": "r²SCAN", "before_relaxation": {"source": "a calculated one, made by putting other elements into a structure from the Materials Project or the Crystallography Open Database and relaxing it with the learned potential PET-OMat", "space_group": "R-3", "cell": {"a": 5.46, "c": 22.077}, "sites": [["Rb", "3a", 0, 0, 0], ["K", "3b", 0, 0, 0.5], ["B", "6c", 0, 0, 0.2393], ["F", "6c", 0, 0, 0.1752], ["F", "18f", 0.0509, 0.5138, 0.9277]]}}, "values": {"formation_energy_eV_per_atom": -3.246, "energy_above_hull_meV_per_atom": 8, "cohesive_energy_eV_per_atom": 5.0, "band_gap_eV": 8.93, "gap_is_direct": true, "least_direct_gap_eV": 8.93, "density_g_per_cm3": 2.86, "volume_Å3_per_atom": 14.45, "magnetic_order": "none", "dimensions_of_bonding": 3, "is_polar": false, "nearest_neighbours_Å": {"B–F": 1.4, "K–F": 2.67, "Rb–F": 3.08}, "neighbours": {"Rb": "14 F (12 at 3.08 and 2 at 3.62 Å)", "K": "12 F (6 at 2.67 and 6 at 3.09 Å)", "B": "4 F at 1.40 Å", "F1": "1 B at 1.40 Å, 3 K at 3.09 Å and 1 Rb at 3.62 Å", "F2": "1 B at 1.40 Å, 1 K at 2.67 Å and 2 Rb at 3.08 Å"}, "shortest_distances_of_other_pairs_Å": {"K–B": 3.44, "Rb–B": 3.67}, "lowest_mixture_of_other_formulas": [{"formula": "KBF4", "space_group": "Pnma", "share_of_atoms": 0.5, "formation_energy_eV_per_atom": -3.254, "structure_is_from": "the Materials Project"}, {"formula": "RbBF4", "space_group": "Pnma", "share_of_atoms": 0.5, "formation_energy_eV_per_atom": -3.255, "structure_is_from": "the Materials Project"}], "energy_above_that_mixture_meV_per_atom": 8}, "notes_on_the_results": {"notes": ["DFT reaches this structure both by itself and after a learned potential has taken the relaxation's first steps. No distortion of lower symmetry was looked for, except any that an order of spins or orbitals brings, so the crystal may be unstable against one.", "The crystal's relaxation began in space group R-3 with 12 atoms in the primitive cell, and ended within 0.03 Å of the higher symmetry of space group R-3m.", "No moments survive from a start with parallel spins.", "The band gap is direct, at Γ."]}, "run_times": {"relaxation_and_ground_state": ["r²SCAN single point, 3 runs (12 atoms): from 9 s (81 k-points, spin-polarised) to 11 s (245 k-points) on 4 vCPUs (Intel Xeon), summing to 31 s.", "r²SCAN relaxation, 2 runs (12 atoms): 11 s (32 k-points, 6 steps) and 15 s (81 k-points, 7 steps) on 4 vCPUs (Intel Xeon).", "r²SCAN single point with band energies, 2 runs (12 atoms, 108 k-points): 9 s (bands at 3 k-points) and 14 s (bands at 50 k-points) on 4 vCPUs (Intel Xeon).", "Together these used 5.3 vCPU-minutes."]}}